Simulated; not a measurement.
{"formula": "AgScSi2O6", "space_group": "C2/c", "property": "spin–orbit splittings at the band edges", "method": {"name": "r²SCAN with spin–orbit coupling", "program": "dft", "known_error": "In our tests on 11 semiconductors with no atom heavier than tellurium, r²SCAN's split-off energies were typically 5% under the measured ones (in Carrier and Wei, arXiv:cond-mat/0403409), while its gaps are usually too narrow, and its spin splittings have had only one test against measurement (Sakano et al., arXiv:1205.3005)."}, "notes": ["The bands, and so the gap, were made self-consistent with spin–orbit coupling, with no atom moved.", "The crystal has an inversion, which with time reversal keeps every level twofold, so no band's spins are split.", "Coordinates of k are in the reciprocal axes of the conventional cell.", "The remaining notes are on the crystal's structure and ground state.", "r²SCAN puts Cu's and Ag's filled d levels too high, so such a compound's gap is typically 0.8 to 1.5 eV too narrow, and can close."], "structure": {"cell": {"a": 9.918, "b": 9.191, "c": 5.36, "beta": 106.77}, "sites": [["Ag", "4e", 0, 0.2037, 0.25], ["Sc", "4e", 0, 0.6081, 0.25], ["Si", "8f", 0.2095, 0.0848, 0.7636], ["O", "8f", 0.1195, 0.4293, 0.1404], ["O", "8f", 0.1447, 0.2454, 0.7072], ["O", "8f", 0.1505, 0.0075, 0.989]], "relaxed_in": "r²SCAN", "starting_structure": "a guess, made by putting other elements into another crystal's structure, and relaxing or resizing it with learned potentials"}, "values": {"r²SCAN_gap_without_the_coupling_eV": 3.49, "r²SCAN_gap_with_the_coupling_eV": 3.44, "valence_top_at": "zone-boundary point k = (1, 0, 0)", "conduction_bottom_at": "Γ", "valence_spin_splitting_meV": 0, "valence_spin_splitting_coefficient_α_eV_Å": 0, "conduction_spin_splitting_meV": 0, "conduction_spin_splitting_coefficient_α_eV_Å": 0}, "ground_state": {"method": "r²SCAN", "program": "dft", "energy_above_hull_meV_per_atom": 6, "magnetic_order": "none"}, "notes_on_the_results": {"notes": ["Without the coupling, neither edge is a threefold level that lies clear of the other bands, so no split-off energy is given."]}, "run_times": {"this_property": ["r²SCAN+SOC single point with band energies (20 atoms, 45 k-points, with a search for the band edges over many further k-points): 14 s on 16 vCPUs (AMD EPYC)."]}}